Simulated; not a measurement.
{"formula": "Sc3HfC2Se2", "space_group": "P3m1", "property": "Bader charges", "method": {"name": "r²SCAN, with Bader's analysis of the density", "program": "our DFT code", "known_error": "In our tests on over 100 crystals, our DFT code's and VASP's mean charges of an element differed by 0.01 e in the median, and by about 0.3 e at most, in perchlorates, where our DFT code's match a calculation with all the electrons."}, "notes": ["A Bader charge is not an oxidation state: in a salt it's usually smaller, and in an alloy it also counts how the atoms share the space.", "Our own script averages the atoms' charges, and gives any maximum of the density on a bond between two like atoms of a non-metal or metalloid to those atoms.", "Electrons between the atoms, as in an electride, count as an atom's unless the density has a maximum there.", "The values leave out spin–orbit coupling."], "structure": {"cell": {"a": 3.486, "c": 12.332}, "sites": [["Sc", "1a", 0, 0, 0], ["Sc", "1a", 0, 0, 0.3004], ["Sc", "1b", "1/3", "2/3", 0.4947], ["Hf", "1b", "1/3", "2/3", 0.8039], ["C", "1c", "2/3", "1/3", 0.4002], ["C", "1c", "2/3", "1/3", 0.8945], ["Se", "1a", 0, 0, 0.6522], ["Se", "1b", "1/3", "2/3", 0.1487]], "relaxed_in": "r²SCAN", "starting_structure": "a calculated one from the Open Quantum Materials Database"}, "values": {"mean_charges_e": {"Sc": 1.72, "Hf": 1.95, "C": -2.22, "Se": -1.33}, "mean_basin_volumes_Å3": {"Sc": 10.1, "Hf": 12.6, "C": 17.8, "Se": 25.6}}, "ground_state": {"method": "r²SCAN", "program": "our DFT code", "energy_above_hull_meV_per_atom": 58, "magnetic_order": "none"}, "run_times": {"this_property": ["Our DFT code, r²SCAN single point with Bader charges (8 atoms, 784 k-points): 37 s on 4 vCPUs (AMD EPYC)."]}}